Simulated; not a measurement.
{"material": "monolayer SnS₂ on W(100)", "family": "contacts to monolayer semiconductors", "design": {"channel": "SnS2", "contact": "W", "face": "(100)"}, "system": "monolayer SnS₂ on W(100)", "channel": "SnS₂", "contact": "W", "contact_structure": "bcc", "contact_face": "(100)", "method": "One unstrained sheet on a slab of the contact, relaxed in r²SCAN+rVV10 by our DFT code, with 0.1 eV of Gaussian smearing, from a structure that the learned potential PET-MAD had chosen and relaxed. The free sheet's HSE06 band edges, with spin–orbit shifts from r²SCAN in VASP, are placed by the electrostatic potential at the sheet's innermost atoms. The values are the cells' weighted mean.", "check_against_measurements": {"summary": "Against published spectra of 18 monolayers on clean conductors (such as those of Bruix et al.), hole barriers were 0.20 eV off (root mean square, and 0.64 at worst), and the change from one channel to another 0.13 eV off, while three monolayer transistors' electron barriers (Xing et al. and Liu et al.) were 0.16 to 0.63 eV under the calculated ones. The change from one contact to another is much less sure: in those spectra it was 0.23 eV off, no better than predicting no change (0.20), and in devices, mostly of thicker flakes that were calculated as one sheet, it was 0.34 eV off against 0.42, a gain that rests on one laboratory's series, with only 5 of 14 large calculated changes measured at half their size or more. One more measured contact gave no result, as its relaxation didn't settle. A later comparison, with one spectrum each of MoSSe, WSSe, PtTe₂, phosphorene, arsenene and PbI₂ (such as that of Sakano et al.), was worse: their hole barriers were 0.38 eV off (0.73 for phosphorene), and a change of channel 0.41 eV, against 0.73 for predicting none. Beyond those, only the dichalcogenides of Mo and W, PtSe₂, InSe and GaSe were compared. The other properties, the metallic compounds and most of the other contacts weren't.", "properties": {"electron barrier": {"bar": "missed, with an error of 0.23 eV in a change of contact in spectra, against 0.20 for predicting no change, though it met the bar in devices and, over all the spectra, for a change of channel", "least_change_taken_as_resolved": "0.45 eV"}, "hole barrier": {"bar": "missed, with an error of 0.23 eV in a change of contact in spectra, against 0.20 for predicting no change, though it met the bar in devices and, over all the spectra, for a change of channel", "least_change_taken_as_resolved": "0.45 eV"}}, "failed": {"a barrier's change between two contacts, against spectra": "an error in a change of 0.23 eV, against a bar of 0.40 and 0.20 for predicting no change, though it beat that against devices"}}, "limits": "This is an ideal, clean and static contact to an undoped sheet, unlike a metal that is evaporated straight onto one. The free sheet's edges are moved rigidly, which leaves out the contact's screening of the gap and the mixing of their states. Barriers read from transistors can be far lower. Only pure Fe, Co and Ni have spin, and no charge density wave is looked for, though a contact's free top layer can relax into one. The sheet can shift one thin slab's work function by up to about 0.3 eV.", "caution": "Some of these results are doubtful; see the notes after them.", "definitions": "The electron barrier is the sheet's conduction edge less the Fermi level, and the hole barrier the Fermi level less its valence edge. The spacing is between the two facing planes of atoms. The work of separation parts the two without letting either relax.", "free_sheet": {"structure": "1T", "lattice_A": [3.655, 3.655], "ionisation_energy_eV": 7.399, "electron_affinity_eV": 4.935}, "values": {"electron_barrier_eV": 0.849, "hole_barrier_eV": 1.614, "work_function_of_slab_underside_eV": 4.191, "vacuum_level_change_on_adding_sheet_eV": 1.641, "rigid_work_of_separation_J_per_m2": 8.342, "spacing_between_outer_planes_A": 1.387}, "cells": [{"contact_thickness": "6 planes", "contact_strains": [0.0117, 0.0013], "area_A2": 80.99, "weight": 0.5, "values": {"electron_barrier_eV": 0.831, "hole_barrier_eV": 1.633, "work_function_of_slab_underside_eV": 4.195, "vacuum_level_change_on_adding_sheet_eV": 1.617, "rigid_work_of_separation_J_per_m2": 8.309, "spacing_between_outer_planes_A": 1.391}, "largest_force_eV_per_A": 0.032, "structure_from_learned_potential": {"cell_A": [[-0.0, 6.331, 0.0], [-12.793, -3.165, 0.0], [0.0, 0.0, 27.912]], "symbols": ["Sn", "S", "S", "Sn", "S", "S", "Sn", "S", "S", "Sn", "S", "S", "Sn", "S", "S", "Sn", "S", "S", "Sn", "S", "S", "W", "W", "W", "W", "W", "W", "W", "W", "W", "W", "W", "W", "W", "W", "W", "W", "W", "W", "W", "W", "W", "W", "W", "W", "W", "W", "W", "W", "W", "W", "W", "W", "W", "W", "W", "W", "W", "W", "W", "W", "W", "W", "W", "W", "W", "W", "W", "W"], "positions_A": [[-15.989, 3.771, 19.235], [-15.994, 5.755, 20.912], [-14.358, 4.756, 15.774], [-12.258, 3.713, 19.326], [-12.323, 5.776, 20.879], [-11.04, 4.75, 15.764], [-14.178, 6.707, 19.347], [-14.173, 8.928, 20.612], [-12.654, 7.915, 16.529], [-8.691, 3.64, 19.405], [-8.657, 5.757, 20.846], [-6.549, 4.75, 16.527], [-10.504, 6.815, 19.41], [-10.532, 8.925, 20.863], [-8.14, 7.916, 15.757], [-5.008, 3.546, 19.343], [-5.017, 5.763, 20.613], [-3.199, 4.753, 16.545], [-6.922, 6.878, 19.316], [-6.867, 8.941, 20.87], [-4.823, 7.92, 15.772], [0.023, -0.067, 14.725], [-3.197, -0.079, 14.734], [-6.421, -0.066, 14.723], [-9.593, 0.001, 14.639], [0.021, 3.223, 14.724], [-3.199, 3.235, 14.741], [-6.417, 3.221, 14.723], [-9.595, 3.166, 14.643], [-1.574, 4.75, 13.178], [-4.818, 4.749, 13.178], [-8.054, -1.581, 13.175], [-11.24, -1.582, 13.142], [-1.607, 1.584, 13.18], [-4.79, 1.584, 13.179], [-7.949, 1.585, 13.138], [-11.132, 1.585, 13.175], [-3.198, 3.166, 11.559], [-6.397, 3.166, 11.559], [-9.595, 3.166, 11.559], [0.0, 6.331, 11.559], [-3.198, 0.0, 11.559], [-6.397, 0.0, 11.559], [-9.595, 0.0, 11.559], [0.0, 3.166, 11.559], [-4.798, 1.583, 10.039], [-7.996, 1.583, 10.039], [-11.194, 1.583, 10.039], [-1.599, 4.748, 10.039], [-4.798, 4.748, 10.039], [-7.996, -1.583, 10.039], [-11.194, -1.583, 10.039], [-1.599, 1.583, 10.039], [-6.397, 0.0, 8.374], [-9.595, 0.0, 8.374], [0.0, 3.166, 8.374], [-3.198, 3.166, 8.374], [-6.397, 3.166, 8.374], [-9.595, 3.166, 8.374], [0.0, 0.0, 8.374], [-3.198, 0.0, 8.374], [-7.996, -1.583, 7.0], [-11.194, -1.583, 7.0], [-1.599, 1.583, 7.0], [-4.798, 1.583, 7.0], [-7.996, 1.583, 7.0], [-11.194, 1.583, 7.0], [-1.599, 4.748, 7.0], [-4.798, 4.748, 7.0]]}, "structure_after_dft": {"cell_A": [[-0.0, 6.331, 0.0], [-12.793, -3.165, 0.0], [0.0, 0.0, 27.912]], "symbols": ["Sn", "S", "S", "Sn", "S", "S", "Sn", "S", "S", "Sn", "S", "S", "Sn", "S", "S", "Sn", "S", "S", "Sn", "S", "S", "W", "W", "W", "W", "W", "W", "W", "W", "W", "W", "W", "W", "W", "W", "W", "W", "W", "W", "W", "W", "W", "W", "W", "W", "W", "W", "W", "W", "W", "W", "W", "W", "W", "W", "W", "W", "W", "W", "W", "W", "W", "W", "W", "W", "W", "W", "W", "W"], "positions_A": [[-15.99, 3.986, 18.991], [-15.99, 5.993, 20.627], [-14.37, 4.759, 15.827], [-12.281, 3.92, 19.028], [-12.284, 6.016, 20.523], [-11.054, 4.746, 15.806], [-14.182, 6.956, 19.042], [-14.164, 9.136, 20.364], [-12.592, 7.903, 16.607], [-8.739, 3.84, 19.036], [-8.639, 5.931, 20.523], [-6.598, 4.736, 16.608], [-10.447, 7.007, 19.036], [-10.547, 9.096, 20.525], [-8.136, 7.911, 15.806], [-5.004, 3.791, 19.042], [-5.022, 5.971, 20.365], [-3.197, 4.725, 16.644], [-6.904, 7.086, 19.026], [-6.902, 9.181, 20.523], [-4.82, 7.924, 15.827], [0.017, -0.064, 14.782], [-3.195, -0.092, 14.79], [-6.415, -0.064, 14.78], [-9.599, 0.002, 14.712], [0.034, 3.222, 14.792], [-3.202, 3.27, 14.798], [-6.43, 3.222, 14.793], [-9.591, 3.167, 14.714], [-1.584, 4.747, 13.228], [-4.813, 4.746, 13.228], [-8.034, -1.584, 13.222], [-11.218, -1.587, 13.192], [-1.603, 1.582, 13.23], [-4.794, 1.58, 13.23], [-7.972, 1.579, 13.193], [-11.155, 1.582, 13.222], [-3.198, 3.166, 11.64], [-6.397, 3.166, 11.64], [-9.595, 3.166, 11.64], [0.0, 6.331, 11.64], [-3.198, 0.0, 11.64], [-6.397, 0.0, 11.64], [-9.595, 0.0, 11.64], [0.0, 3.166, 11.64], [-4.798, 1.583, 10.111], [-7.996, 1.583, 10.111], [-11.194, 1.583, 10.111], [-1.599, 4.748, 10.111], [-4.798, 4.748, 10.111], [-7.996, -1.583, 10.111], [-11.194, -1.583, 10.111], [-1.599, 1.583, 10.111], [-6.397, 0.0, 8.481], [-9.595, 0.0, 8.481], [0.0, 3.166, 8.481], [-3.198, 3.166, 8.481], [-6.397, 3.166, 8.481], [-9.595, 3.166, 8.481], [0.0, 0.0, 8.481], [-3.198, 0.0, 8.481], [-7.996, -1.583, 7.113], [-11.194, -1.583, 7.113], [-1.599, 1.583, 7.113], [-4.798, 1.583, 7.113], [-7.996, 1.583, 7.113], [-11.194, 1.583, 7.113], [-1.599, 4.748, 7.113], [-4.798, 4.748, 7.113]]}}, {"contact_thickness": "7 planes", "contact_strains": [0.0117, 0.0013], "area_A2": 80.99, "weight": 0.5, "values": {"electron_barrier_eV": 0.868, "hole_barrier_eV": 1.595, "work_function_of_slab_underside_eV": 4.187, "vacuum_level_change_on_adding_sheet_eV": 1.665, "rigid_work_of_separation_J_per_m2": 8.376, "spacing_between_outer_planes_A": 1.383}, "largest_force_eV_per_A": 0.032, "structure_from_learned_potential": {"cell_A": [[-0.0, 6.331, 0.0], [-12.793, -3.165, 0.0], [0.0, 0.0, 29.495]], "symbols": ["Sn", "S", "S", "Sn", "S", "S", "Sn", "S", "S", "Sn", "S", "S", "Sn", "S", "S", "Sn", "S", "S", "Sn", "S", "S", "W", "W", "W", "W", "W", "W", "W", "W", "W", "W", "W", "W", "W", "W", "W", "W", "W", "W", "W", "W", "W", "W", "W", "W", "W", "W", "W", "W", "W", "W", "W", "W", "W", "W", "W", "W", "W", "W", "W", "W", "W", "W", "W", "W", "W", "W", "W", "W", "W", "W", "W", "W", "W", "W", "W", "W"], "positions_A": [[-15.984, 3.776, 20.813], [-15.99, 5.756, 22.495], [-14.359, 4.756, 17.348], [-12.256, 3.716, 20.894], [-12.317, 5.776, 22.451], [-11.043, 4.752, 17.338], [-14.177, 6.707, 20.926], [-14.167, 8.93, 22.186], [-12.651, 7.917, 18.105], [-8.683, 3.638, 20.975], [-8.653, 5.758, 22.414], [-6.554, 4.752, 18.104], [-10.501, 6.812, 20.977], [-10.529, 8.924, 22.427], [-8.137, 7.917, 17.33], [-5.004, 3.544, 20.924], [-5.014, 5.765, 22.186], [-3.198, 4.754, 18.125], [-6.916, 6.883, 20.889], [-6.866, 8.941, 22.45], [-4.823, 7.921, 17.348], [0.026, -0.065, 16.306], [-3.197, -0.079, 16.317], [-6.422, -0.063, 16.305], [-9.592, 0.001, 16.222], [0.025, 3.221, 16.307], [-3.198, 3.236, 16.324], [-6.42, 3.221, 16.307], [-9.595, 3.167, 16.226], [-1.575, 4.75, 14.743], [-4.816, 4.751, 14.744], [-8.051, -1.58, 14.741], [-11.237, -1.58, 14.706], [-1.606, 1.585, 14.746], [-4.79, 1.585, 14.745], [-7.95, 1.586, 14.702], [-11.135, 1.585, 14.741], [-3.198, 3.166, 13.16], [-6.397, 3.166, 13.16], [-9.595, 3.166, 13.16], [0.0, 6.331, 13.16], [-3.198, 0.0, 13.16], [-6.397, 0.0, 13.16], [-9.595, 0.0, 13.16], [0.0, 3.166, 13.16], [-4.798, 1.583, 11.572], [-7.996, 1.583, 11.572], [-11.194, 1.583, 11.572], [-1.599, 4.748, 11.572], [-4.798, 4.748, 11.572], [-7.996, -1.583, 11.572], [-11.194, -1.583, 11.572], [-1.599, 1.583, 11.572], [-6.397, 0.0, 10.032], [-9.595, 0.0, 10.032], [0.0, 3.166, 10.032], [-3.198, 3.166, 10.032], [-6.397, 3.166, 10.032], [-9.595, 3.166, 10.032], [0.0, 0.0, 10.032], [-3.198, 0.0, 10.032], [-7.996, -1.583, 8.379], [-11.194, -1.583, 8.379], [-1.599, 1.583, 8.379], [-4.798, 1.583, 8.379], [-7.996, 1.583, 8.379], [-11.194, 1.583, 8.379], [-1.599, 4.748, 8.379], [-4.798, 4.748, 8.379], [-9.595, 3.166, 7.0], [0.0, 6.331, 7.0], [-3.198, 0.0, 7.0], [-6.397, 0.0, 7.0], [-9.595, 0.0, 7.0], [0.0, 3.166, 7.0], [-3.198, 3.166, 7.0], [-6.397, 3.166, 7.0]]}, "structure_after_dft": {"cell_A": [[-0.0, 6.331, 0.0], [-12.793, -3.165, 0.0], [0.0, 0.0, 29.495]], "symbols": ["Sn", "S", "S", "Sn", "S", "S", "Sn", "S", "S", "Sn", "S", "S", "Sn", "S", "S", "Sn", "S", "S", "Sn", "S", "S", "W", "W", "W", "W", "W", "W", "W", "W", "W", "W", "W", "W", "W", "W", "W", "W", "W", "W", "W", "W", "W", "W", "W", "W", "W", "W", "W", "W", "W", "W", "W", "W", "W", "W", "W", "W", "W", "W", "W", "W", "W", "W", "W", "W", "W", "W", "W", "W", "W", "W", "W", "W", "W", "W", "W", "W"], "positions_A": [[-15.99, 3.947, 20.594], [-15.991, 5.947, 22.256], [-14.378, 4.758, 17.339], [-12.288, 3.88, 20.634], [-12.268, 5.951, 22.167], [-11.066, 4.747, 17.369], [-14.171, 6.89, 20.682], [-14.166, 9.091, 21.97], [-12.611, 7.907, 18.186], [-8.717, 3.774, 20.633], [-8.646, 5.874, 22.102], [-6.577, 4.74, 18.186], [-10.471, 6.939, 20.633], [-10.542, 9.039, 22.102], [-8.124, 7.91, 17.368], [-5.017, 3.724, 20.681], [-5.022, 5.925, 21.969], [-3.198, 4.734, 18.29], [-6.9, 7.046, 20.633], [-6.92, 9.116, 22.166], [-4.811, 7.922, 17.339], [0.044, -0.082, 16.352], [-3.201, -0.188, 16.382], [-6.44, -0.079, 16.353], [-9.6, 0.002, 16.274], [0.057, 3.24, 16.363], [-3.195, 3.35, 16.381], [-6.454, 3.242, 16.362], [-9.591, 3.167, 16.272], [-1.582, 4.746, 14.769], [-4.815, 4.747, 14.769], [-8.027, -1.584, 14.762], [-11.209, -1.586, 14.743], [-1.603, 1.581, 14.776], [-4.794, 1.582, 14.776], [-7.981, 1.58, 14.743], [-11.163, 1.581, 14.762], [-3.198, 3.166, 13.211], [-6.397, 3.166, 13.211], [-9.595, 3.166, 13.211], [0.0, 6.331, 13.211], [-3.198, 0.0, 13.211], [-6.397, 0.0, 13.211], [-9.595, 0.0, 13.211], [0.0, 3.166, 13.211], [-4.798, 1.583, 11.64], [-7.996, 1.583, 11.64], [-11.194, 1.583, 11.64], [-1.599, 4.748, 11.64], [-4.798, 4.748, 11.64], [-7.996, -1.583, 11.64], [-11.194, -1.583, 11.64], [-1.599, 1.583, 11.64], [-6.397, 0.0, 10.086], [-9.595, 0.0, 10.086], [0.0, 3.166, 10.086], [-3.198, 3.166, 10.086], [-6.397, 3.166, 10.086], [-9.595, 3.166, 10.086], [0.0, 0.0, 10.086], [-3.198, 0.0, 10.086], [-7.996, -1.583, 8.471], [-11.194, -1.583, 8.471], [-1.599, 1.583, 8.471], [-4.798, 1.583, 8.471], [-7.996, 1.583, 8.471], [-11.194, 1.583, 8.471], [-1.599, 4.748, 8.471], [-4.798, 4.748, 8.471], [-9.595, 3.166, 7.093], [0.0, 6.331, 7.093], [-3.198, 0.0, 7.093], [-6.397, 0.0, 7.093], [-9.595, 0.0, 7.093], [0.0, 3.166, 7.093], [-3.198, 3.166, 7.093], [-6.397, 3.166, 7.093]]}}], "notes_on_the_results": {"notes": ["in the first cell, the atoms of the sheet's lowest plane lie from 1.04 to 1.87 Å over the contact's top plane, and the barriers are means over places that differ by up to 0.07 eV", "in the second cell, the atoms of the sheet's lowest plane lie from 1.00 to 1.95 Å over the contact's top plane, and the barriers are means over places that differ by up to 0.04 eV", "a bond in the sheet has changed by over 10%, so the barriers only say where the free sheet's edges would lie"]}, "run_times": ["starting structure from the learned potential PET-MAD, 2 runs (69 to 77 atoms): 68 to 90 s each on 16 vCPUs (AMD EPYC).", "r²SCAN+rVV10 relaxation in our DFT code, 2 runs (69 to 77 atoms): 413 to 848 s each on 16 vCPUs (AMD EPYC, Intel Xeon).", "r²SCAN+rVV10 single point in our DFT code, 2 runs (69 to 77 atoms): 72 to 80 s each on 60 vCPUs (AMD EPYC).", "r²SCAN+rVV10 single points on the whole and its two parts in our DFT code, 2 runs (69 to 77 atoms): 213 to 245 s each on 16 vCPUs (AMD EPYC)."]}